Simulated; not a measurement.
{"material": "amorphous Ga₀.₉Sr₀.₁O₁.₄₅ on 4H-SiC", "family": "amorphous insulators on GaN and silicon carbide", "design": {"channel": "4H-SiC", "host": "Ga", "guest": "Sr", "share": 0.1, "nitrogen": 0}, "what": "one periodic stack of amorphous Ga₀.₉Sr₀.₁O₁.₄₅ and 4H-SiC(0001), with two interfaces", "formula": "Ga42Sr5C120H24O80Si120", "method": "Quenched from the melt with the learned potential PET-MAD, and partly relaxed in r²SCAN with the channel's inner planes held. The barriers use this stack's line-up, HSE06 edges for the channel, and dielectric-dependent PBE0 edges for the vibrating glass. The channel is two mirrored halves, whose backs are capped with hydrogen and face each other across a gap.", "check_against_measurements": {"summary": "Barriers for holes were compared with 18 photoemission values from three groups, mostly of simple oxides on GaN. A change of insulator within one group's values was 0.63 eV off, against 1.03 eV for predicting no change, but among the metal oxides alone it was hardly better than predicting no change. Barriers for electrons failed the same check (1.6 eV off, no better than no change), and oxynitrides, the interface's own dipole and the other properties are unchecked.", "properties": {"barrier for holes": {"bar": "missed, with an error in a change of 0.63 eV, where 0.5 was allowed and predicting no change gives 1.03", "least_change_taken_as_resolved": "0.65 eV"}}, "failed": {"barrier for electrons": "an error in a change of 1.63 eV, against a bar of 0.50 and 1.60 for predicting no change"}}, "known_limit": "Against 12 measured cases on GaN and SiC, ten of this method's conduction edges were within about 0.8 eV, as often high as low. MgO's was about 3 eV too low, and that of an oxide of Al and Ti 1.5 eV too high. So a change in the barrier for electrons between insulators was no better than predicting none.", "caveats": ["By our own rule, a cell is partly crystallised if its cations' strongest Bragg peak is over half a perfect crystal's. Glassy ones have 0.15 to 0.4 of it, and some lie between.", "The hybrid's gaps of these glasses can miss those of real films by about 2 eV either way. Silica's is 9.9 eV against a measured 8.9 (Afanas'ev and Stesmans, 2000), and MgO's barriers on GaN are 2.3 eV for holes and 0.1 for electrons, against a measured 1.2 and 2.8 (Supardan and colleagues, 2019)."], "quench_ps": 13.8, "partly_crystallised": false, "strongest_bragg_peak_of_the_cations": 0.277, "barriers_ev": {"electrons": -0.825, "holes": 2.575}, "r2scan_gap_at_one_k_point_ev": 1.941, "largest_force_left_ev_angstrom": 0.362, "structure_from_learned_potential": {"lattice_angstrom": [[9.228, 5.328, 0.0], [-9.228, 5.328, 0.0], [0.0, 0.0, 46.952]], "sites_fractional": [["Si", 0.9989, 0.5045, 0.583], ["Si", 0.1646, 0.8349, 0.5829], ["Si", 0.9984, 0.9999, 0.5845], ["Si", 0.1644, 0.335, 0.5832], ["Si", 0.3299, 0.6688, 0.5822], ["Si", 0.3343, 0.1709, 0.5838], ["Si", 0.4991, 0.5028, 0.5827], ["Si", 0.6652, 0.8359, 0.5831], ["Si", 0.5021, 0.0018, 0.5852], ["Si", 0.6669, 0.3378, 0.5843], ["Si", 0.8329, 0.6695, 0.5828], ["Si", 0.8362, 0.1751, 0.5859], ["C", 0.1647, 0.6688, 0.5694], ["C", 0.3347, 0.0026, 0.5714], ["C", 0.1654, 0.1677, 0.5706], ["C", 0.3322, 0.502, 0.57], ["C", 0.4988, 0.8355, 0.5701], ["C", 0.5007, 0.3368, 0.57], ["C", 0.6664, 0.6692, 0.5701], ["C", 0.8331, 0.0047, 0.5716], ["C", 0.6667, 0.1696, 0.5716], ["C", 0.8325, 0.5027, 0.5701], ["C", 0.9987, 0.835, 0.5697], ["C", 0.0003, 0.3381, 0.5704], ["Si", 0.166, 0.6668, 0.5296], ["Si", 0.3339, 0.0007, 0.5306], ["Si", 0.1662, 0.1665, 0.5303], ["Si", 0.333, 0.5001, 0.5299], ["Si", 0.4999, 0.8341, 0.53], ["Si", 0.5002, 0.3338, 0.53], ["Si", 0.6667, 0.667, 0.5299], ["Si", 0.8334, 0.0014, 0.5308], ["Si", 0.6666, 0.1669, 0.5309], ["Si", 0.8331, 0.5002, 0.5299], ["Si", 0.9997, 0.8337, 0.5299], ["Si", 0.9997, 0.3338, 0.5302], ["C", 0.1667, 0.5, 0.5167], ["C", 0.3333, 0.8333, 0.5167], ["C", 0.1667, 1.0, 0.5167], ["C", 0.3333, 0.3333, 0.5167], ["C", 0.5, 0.6667, 0.5167], ["C", 0.5, 0.1667, 0.5167], ["C", 0.6667, 0.5, 0.5167], ["C", 0.8333, 0.8333, 0.5167], ["C", 0.6667, 1.0, 0.5167], ["C", 0.8333, 0.3333, 0.5167], ["C", 0.0, 0.6667, 0.5167], ["C", 0.0, 0.1667, 0.5167], ["Si", 0.1667, 0.5, 0.4764], ["Si", 0.3333, 0.8333, 0.4764], ["Si", 0.1667, 1.0, 0.4764], ["Si", 0.3333, 0.3333, 0.4764], ["Si", 0.5, 0.6667, 0.4764], ["Si", 0.5, 0.1667, 0.4764], ["Si", 0.6667, 0.5, 0.4764], ["Si", 0.8333, 0.8333, 0.4764], ["Si", 0.6667, 1.0, 0.4764], ["Si", 0.8333, 0.3333, 0.4764], ["Si", 0.0, 0.6667, 0.4764], ["Si", 0.0, 0.1667, 0.4764], ["C", 0.1667, 0.6667, 0.463], ["C", 0.3333, 0.0, 0.463], ["C", 0.1667, 0.1667, 0.463], ["C", 0.3333, 0.5, 0.463], ["C", 0.5, 0.8333, 0.463], ["C", 0.5, 0.3333, 0.463], ["C", 0.6667, 0.6667, 0.463], ["C", 0.8333, 0.0, 0.463], ["C", 0.6667, 0.1667, 0.463], ["C", 0.8333, 0.5, 0.463], ["C", 0.0, 0.8333, 0.463], ["C", 0.0, 0.3333, 0.463], ["Si", 0.1667, 0.6667, 0.4228], ["Si", 0.3333, 0.0, 0.4228], ["Si", 0.1667, 0.1667, 0.4228], ["Si", 0.3333, 0.5, 0.4228], ["Si", 0.5, 0.8333, 0.4228], ["Si", 0.5, 0.3333, 0.4228], ["Si", 0.6667, 0.6667, 0.4228], ["Si", 0.8333, 0.0, 0.4228], ["Si", 0.6667, 0.1667, 0.4228], ["Si", 0.8333, 0.5, 0.4228], ["Si", 0.0, 0.8333, 0.4228], ["Si", 0.0, 0.3333, 0.4228], ["C", 1.0, 0.5, 0.4095], ["C", 0.1667, 0.8333, 0.4095], ["C", 0.0, 0.0, 0.4095], ["C", 0.1667, 0.3333, 0.4095], ["C", 0.3333, 0.6667, 0.4095], ["C", 0.3333, 0.1667, 0.4095], ["C", 0.5, 0.5, 0.4095], ["C", 0.6667, 0.8333, 0.4095], ["C", 0.5, 1.0, 0.4095], ["C", 0.6667, 0.3333, 0.4095], ["C", 0.8333, 0.6667, 0.4095], ["C", 0.8333, 0.1667, 0.4095], ["Si", 1.0, 0.5, 0.3692], ["Si", 0.1667, 0.8333, 0.3692], ["Si", 0.0, 0.0, 0.3692], ["Si", 0.1667, 0.3333, 0.3692], ["Si", 0.3333, 0.6667, 0.3692], ["Si", 0.3333, 0.1667, 0.3692], ["Si", 0.5, 0.5, 0.3692], ["Si", 0.6667, 0.8333, 0.3692], ["Si", 0.5, 1.0, 0.3692], ["Si", 0.6667, 0.3333, 0.3692], ["Si", 0.8333, 0.6667, 0.3692], ["Si", 0.8333, 0.1667, 0.3692], ["C", 0.1667, 0.6667, 0.3557], ["C", 0.3333, 0.0, 0.3557], ["C", 0.1667, 0.1667, 0.3557], ["C", 0.3333, 0.5, 0.3557], ["C", 0.5, 0.8333, 0.3557], ["C", 0.5, 0.3333, 0.3557], ["C", 0.6667, 0.6667, 0.3557], ["C", 0.8333, 0.0, 0.3557], ["C", 0.6667, 0.1667, 0.3557], ["C", 0.8333, 0.5, 0.3557], ["C", 0.0, 0.8333, 0.3557], ["C", 0.0, 0.3333, 0.3557], ["H", 0.1667, 0.6667, 0.3329], ["H", 0.3333, 0.0, 0.3329], ["H", 0.1667, 0.1667, 0.3329], ["H", 0.3333, 0.5, 0.3329], ["H", 0.5, 0.8333, 0.3329], ["H", 0.5, 0.3333, 0.3329], ["H", 0.6667, 0.6667, 0.3329], ["H", 0.8333, 0.0, 0.3329], ["H", 0.6667, 0.1667, 0.3329], ["H", 0.8333, 0.5, 0.3329], ["H", 0.0, 0.8333, 0.3329], ["H", 0.0, 0.3333, 0.3329], ["Si", 0.9963, 0.4981, 0.0009], ["Si", 0.166, 0.831, 0.9998], ["Si", 0.0015, 0.9995, 0.0001], ["Si", 0.167, 0.3345, 0.0007], ["Si", 0.3301, 0.6655, 0.999], ["Si", 0.3369, 0.1689, 0.998], ["Si", 0.4997, 0.4989, 0.9996], ["Si", 0.6661, 0.8328, 0.9992], ["Si", 0.4999, 0.0, 0.9987], ["Si", 0.6675, 0.3333, 0.001], ["Si", 0.8315, 0.6666, 0.9994], ["Si", 0.8317, 0.1668, 0.0013], ["C", 0.1652, 0.6657, 0.0138], ["C", 0.333, 0.0001, 0.0121], ["C", 0.1686, 0.1665, 0.0127], ["C", 0.3335, 0.5011, 0.013], ["C", 0.4985, 0.8329, 0.0123], ["C", 0.5001, 0.3327, 0.0135], ["C", 0.6657, 0.6666, 0.0131], ["C", 0.8345, 0.0004, 0.0131], ["C", 0.6657, 0.1654, 0.0136], ["C", 0.8314, 0.5007, 0.0137], ["C", 1.0, 0.8332, 0.0129], ["C", 0.9987, 0.3321, 0.014], ["Si", 0.1667, 0.6668, 0.0536], ["Si", 0.3334, 0.0002, 0.0529], ["Si", 0.1674, 0.1665, 0.0533], ["Si", 0.3336, 0.5006, 0.0534], ["Si", 0.4994, 0.8331, 0.053], ["Si", 0.4997, 0.3331, 0.0535], ["Si", 0.6663, 0.6665, 0.0533], ["Si", 0.8336, 1.0, 0.0536], ["Si", 0.6662, 0.1662, 0.0538], ["Si", 0.8328, 0.5004, 0.0537], ["Si", 0.0, 0.8333, 0.0534], ["Si", 0.9998, 0.3331, 0.0539], ["C", 0.1667, 0.5, 0.0669], ["C", 0.3333, 0.8333, 0.0669], ["C", 0.1667, 1.0, 0.0669], ["C", 0.3333, 0.3333, 0.0669], ["C", 0.5, 0.6667, 0.0669], ["C", 0.5, 0.1667, 0.0669], ["C", 0.6667, 0.5, 0.0669], ["C", 0.8333, 0.8333, 0.0669], ["C", 0.6667, 1.0, 0.0669], ["C", 0.8333, 0.3333, 0.0669], ["C", 0.0, 0.6667, 0.0669], ["C", 0.0, 0.1667, 0.0669], ["Si", 0.1667, 0.5, 0.1073], ["Si", 0.3333, 0.8333, 0.1073], ["Si", 0.1667, 1.0, 0.1073], ["Si", 0.3333, 0.3333, 0.1073], ["Si", 0.5, 0.6667, 0.1073], ["Si", 0.5, 0.1667, 0.1073], ["Si", 0.6667, 0.5, 0.1073], ["Si", 0.8333, 0.8333, 0.1073], ["Si", 0.6667, 1.0, 0.1073], ["Si", 0.8333, 0.3333, 0.1073], ["Si", 0.0, 0.6667, 0.1073], ["Si", 0.0, 0.1667, 0.1073], ["C", 0.1667, 0.6667, 0.1207], ["C", 0.3333, 0.0, 0.1207], ["C", 0.1667, 0.1667, 0.1207], ["C", 0.3333, 0.5, 0.1207], ["C", 0.5, 0.8333, 0.1207], ["C", 0.5, 0.3333, 0.1207], ["C", 0.6667, 0.6667, 0.1207], ["C", 0.8333, 0.0, 0.1207], ["C", 0.6667, 0.1667, 0.1207], ["C", 0.8333, 0.5, 0.1207], ["C", 0.0, 0.8333, 0.1207], ["C", 0.0, 0.3333, 0.1207], ["Si", 0.1667, 0.6667, 0.1609], ["Si", 0.3333, 0.0, 0.1609], ["Si", 0.1667, 0.1667, 0.1609], ["Si", 0.3333, 0.5, 0.1609], ["Si", 0.5, 0.8333, 0.1609], ["Si", 0.5, 0.3333, 0.1609], ["Si", 0.6667, 0.6667, 0.1609], ["Si", 0.8333, 0.0, 0.1609], ["Si", 0.6667, 0.1667, 0.1609], ["Si", 0.8333, 0.5, 0.1609], ["Si", 0.0, 0.8333, 0.1609], ["Si", 0.0, 0.3333, 0.1609], ["C", 1.0, 0.5, 0.1742], ["C", 0.1667, 0.8333, 0.1742], ["C", 0.0, 0.0, 0.1742], ["C", 0.1667, 0.3333, 0.1742], ["C", 0.3333, 0.6667, 0.1742], ["C", 0.3333, 0.1667, 0.1742], ["C", 0.5, 0.5, 0.1742], ["C", 0.6667, 0.8333, 0.1742], ["C", 0.5, 1.0, 0.1742], ["C", 0.6667, 0.3333, 0.1742], ["C", 0.8333, 0.6667, 0.1742], ["C", 0.8333, 0.1667, 0.1742], ["Si", 1.0, 0.5, 0.2145], ["Si", 0.1667, 0.8333, 0.2145], ["Si", 0.0, 0.0, 0.2145], ["Si", 0.1667, 0.3333, 0.2145], ["Si", 0.3333, 0.6667, 0.2145], ["Si", 0.3333, 0.1667, 0.2145], ["Si", 0.5, 0.5, 0.2145], ["Si", 0.6667, 0.8333, 0.2145], ["Si", 0.5, 1.0, 0.2145], ["Si", 0.6667, 0.3333, 0.2145], ["Si", 0.8333, 0.6667, 0.2145], ["Si", 0.8333, 0.1667, 0.2145], ["C", 0.1667, 0.6667, 0.2279], ["C", 0.3333, 0.0, 0.2279], ["C", 0.1667, 0.1667, 0.2279], ["C", 0.3333, 0.5, 0.2279], ["C", 0.5, 0.8333, 0.2279], ["C", 0.5, 0.3333, 0.2279], ["C", 0.6667, 0.6667, 0.2279], ["C", 0.8333, 0.0, 0.2279], ["C", 0.6667, 0.1667, 0.2279], ["C", 0.8333, 0.5, 0.2279], ["C", 0.0, 0.8333, 0.2279], ["C", 0.0, 0.3333, 0.2279], ["H", 0.1667, 0.6667, 0.2507], ["H", 0.3333, 0.0, 0.2507], ["H", 0.1667, 0.1667, 0.2507], ["H", 0.3333, 0.5, 0.2507], ["H", 0.5, 0.8333, 0.2507], ["H", 0.5, 0.3333, 0.2507], ["H", 0.6667, 0.6667, 0.2507], ["H", 0.8333, 0.0, 0.2507], ["H", 0.6667, 0.1667, 0.2507], ["H", 0.8333, 0.5, 0.2507], ["H", 0.0, 0.8333, 0.2507], ["H", 0.0, 0.3333, 0.2507], ["Ga", 0.001, 0.0475, 0.8962], ["O", 0.1613, 0.0018, 0.6702], ["O", 0.9846, 0.1768, 0.6686], ["O", 0.5157, 0.9607, 0.7483], ["O", 0.3118, 0.6585, 0.9642], ["O", 0.2556, 0.6842, 0.7641], ["Ga", 0.3245, 0.3392, 0.6352], ["Ga", 0.6518, 0.6699, 0.6402], ["O", 0.6774, 0.0283, 0.9151], ["Ga", 0.1966, 0.3276, 0.7552], ["Ga", 0.0307, 0.8704, 0.6422], ["O", 0.265, 0.519, 0.8183], ["Sr", 0.3136, 0.9912, 0.9236], ["Ga", 0.6762, 0.3641, 0.7806], ["O", 0.8548, 0.8882, 0.9147], ["O", 0.5423, 0.7311, 0.781], ["O", 0.8527, 0.3912, 0.6675], ["Ga", 0.1742, 0.5381, 0.8518], ["Ga", 0.1836, 0.0988, 0.8534], ["O", 0.8303, 0.1682, 0.9651], ["Ga", 0.6732, 0.861, 0.9278], ["O", 0.0246, 0.7103, 0.6641], ["Ga", 0.9389, 0.8151, 0.9405], ["Ga", 0.9233, 0.1839, 0.8425], ["Ga", 0.3583, 0.6728, 0.7941], ["Sr", 0.3179, 0.4881, 0.9248], ["O", 0.1806, 0.0622, 0.891], ["Ga", 0.9737, 0.3242, 0.6477], ["O", 0.8347, 0.5827, 0.7186], ["O", 0.1362, 0.5834, 0.9123], ["O", 0.3186, 0.8218, 0.6643], ["Ga", 0.3482, 0.8143, 0.7355], ["O", 0.6796, 0.5352, 0.7709], ["O", 0.3524, 0.1788, 0.9629], ["O", 0.0294, 0.2118, 0.9128], ["Ga", 0.8532, 0.9941, 0.6825], ["O", 0.3183, 0.6772, 0.6172], ["Ga", 0.0612, 0.5482, 0.7576], ["O", 0.5091, 0.9939, 0.6205], ["O", 0.1342, 0.6878, 0.8574], ["O", 0.6463, 0.8194, 0.6179], ["O", 0.3738, 0.8313, 0.8147], ["O", 0.8177, 0.8136, 0.6686], ["O", 0.5086, 0.0118, 0.9638], ["O", 0.6744, 0.3524, 0.619], ["O", 0.8006, 0.3505, 0.7539], ["O", 0.3222, 0.5323, 0.8713], ["Ga", 0.6053, 0.0067, 0.8779], ["Ga", 0.6199, 0.3674, 0.8897], ["Ga", 0.545, 0.6912, 0.8713], ["O", 0.9954, 0.3779, 0.8511], ["Sr", 0.6358, 0.9554, 0.8041], ["O", 0.8333, 0.6716, 0.9648], ["Ga", 0.5478, 0.592, 0.7593], ["O", 0.9915, 0.0272, 0.7102], ["Ga", 0.4452, 0.207, 0.826], ["O", 0.6771, 0.531, 0.6635], ["O", 0.5797, 0.2189, 0.9165], ["O", 0.7445, 0.1571, 0.8558], ["O", 0.4988, 0.2097, 0.7899], ["O", 0.8244, 0.4782, 0.8792], ["O", 0.0051, 0.6652, 0.7738], ["O", 0.3736, 0.4463, 0.7677], ["O", 0.6165, 0.8698, 0.8557], ["Ga", 0.1417, 0.6454, 0.9486], ["O", 0.9004, 0.8508, 0.7621], ["O", 0.6214, 0.6638, 0.7204], ["Ga", 0.1872, 0.8574, 0.6862], ["O", 0.312, 0.2697, 0.835], ["O", 0.9952, 0.5157, 0.6187], ["O", 0.3532, 0.6749, 0.7119], ["O", 0.0383, 0.775, 0.9138], ["Ga", 0.8584, 0.6677, 0.7556], ["O", 0.6731, 0.9512, 0.6975], ["Ga", 0.3807, 0.4631, 0.839], ["O", 0.1444, 0.4959, 0.6621], ["Ga", 0.6703, 0.0808, 0.7267], ["O", 0.5086, 0.4159, 0.9105], ["O", 0.5351, 0.7091, 0.9091], ["O", 0.1682, 0.3388, 0.6182], ["Ga", 0.7966, 0.3531, 0.8473], ["O", 0.414, 0.9584, 0.8773], ["O", 0.9962, 0.0726, 0.8562], ["Ga", 0.8195, 0.5048, 0.6417], ["O", 0.1837, 0.338, 0.7151], ["O", 0.6751, 0.838, 0.9652], ["O", 0.4941, 0.4852, 0.9651], ["O", 0.57, 0.5736, 0.8466], ["O", 0.8224, 0.1055, 0.7507], ["O", 0.2658, 0.0127, 0.8309], ["Ga", 0.1489, 0.1811, 0.6885], ["O", 0.1267, 0.1381, 0.7638], ["Ga", 0.9456, 0.0269, 0.7485], ["Ga", 0.4696, 0.822, 0.6393], ["Sr", 0.5132, 0.1905, 0.6582], ["O", 0.9948, 0.9849, 0.6188], ["O", 0.346, 0.19, 0.6183], ["O", 0.9914, 0.4958, 0.9666], ["Sr", 0.1817, 0.9422, 0.7748], ["O", 0.0725, 0.3905, 0.7705], ["O", 0.4935, 0.5051, 0.6183], ["O", 0.3291, 0.2985, 0.6718], ["Ga", 0.3002, 0.865, 0.8468], ["O", 0.1577, 0.3278, 0.966], ["O", 0.002, 0.0027, 0.9639], ["O", 0.6652, 0.3239, 0.9657], ["O", 0.161, 0.8204, 0.9645], ["O", 0.8022, 0.3576, 0.8078], ["O", 0.515, 0.7025, 0.6619], ["Ga", 0.1864, 0.4993, 0.7], ["O", 0.8503, 0.1986, 0.6199], ["O", 0.666, 0.2197, 0.7051], ["O", 0.5887, 0.294, 0.8527], ["O", 0.8881, 0.1385, 0.8054], ["O", 0.8248, 0.6672, 0.6186], ["O", 0.0351, 0.5039, 0.7187], ["Ga", 0.8819, 0.2643, 0.7794], ["Ga", 0.9989, 0.176, 0.9498], ["Ga", 0.5176, 0.3427, 0.9461], ["O", 0.2233, 0.8741, 0.7237], ["Ga", 0.6647, 0.1553, 0.9433], ["O", 0.1509, 0.8219, 0.6176], ["Ga", 0.1587, 0.6642, 0.6422], ["Ga", 0.5393, 0.7507, 0.6994], ["Ga", 0.8328, 0.4022, 0.7095], ["Ga", 0.7534, 0.6524, 0.6945], ["Ga", 0.0121, 0.6224, 0.8918]]}, "structure_after_r2scan": {"lattice_angstrom": [[9.228, 5.328, 0.0], [-9.228, 5.328, 0.0], [0.0, 0.0, 46.952]], "sites_fractional": [["Si", 0.9979, 0.5014, 0.5828], ["Si", 0.164, 0.8322, 0.583], ["Si", 0.9975, 0.9973, 0.5846], ["Si", 0.1635, 0.3316, 0.5834], ["Si", 0.3285, 0.6654, 0.5821], ["Si", 0.3341, 0.1679, 0.5838], ["Si", 0.4975, 0.4992, 0.5828], ["Si", 0.6638, 0.8327, 0.5834], ["Si", 0.5007, 0.9985, 0.5854], ["Si", 0.6667, 0.3356, 0.5841], ["Si", 0.8323, 0.6673, 0.5827], ["Si", 0.8346, 0.1713, 0.5857], ["C", 0.164, 0.6662, 0.5695], ["C", 0.3339, 0.9999, 0.5715], ["C", 0.1648, 0.165, 0.5707], ["C", 0.3311, 0.4993, 0.5701], ["C", 0.4978, 0.8327, 0.5703], ["C", 0.5001, 0.3343, 0.57], ["C", 0.6653, 0.6665, 0.5703], ["C", 0.8318, 0.0016, 0.5717], ["C", 0.6655, 0.1668, 0.5717], ["C", 0.8322, 0.5009, 0.57], ["C", 0.9983, 0.8328, 0.5698], ["C", 0.9993, 0.335, 0.5705], ["Si", 0.1659, 0.6664, 0.5296], ["Si", 0.3338, 0.0002, 0.5306], ["Si", 0.1661, 0.166, 0.5304], ["Si", 0.3328, 0.4996, 0.5299], ["Si", 0.4998, 0.8337, 0.5301], ["Si", 0.5001, 0.3334, 0.5301], ["Si", 0.6664, 0.6665, 0.5299], ["Si", 0.8331, 0.0007, 0.5308], ["Si", 0.6662, 0.1663, 0.5309], ["Si", 0.8331, 0.5001, 0.5299], ["Si", 0.9997, 0.8333, 0.5299], ["Si", 0.9997, 0.3334, 0.5302], ["C", 0.1667, 0.5, 0.5167], ["C", 0.3333, 0.8333, 0.5167], ["C", 0.1667, 1.0, 0.5167], ["C", 0.3333, 0.3333, 0.5167], ["C", 0.5, 0.6667, 0.5167], ["C", 0.5, 0.1667, 0.5167], ["C", 0.6667, 0.5, 0.5167], ["C", 0.8333, 0.8333, 0.5167], ["C", 0.6667, 1.0, 0.5167], ["C", 0.8333, 0.3333, 0.5167], ["C", 0.0, 0.6667, 0.5167], ["C", 0.0, 0.1667, 0.5167], ["Si", 0.1667, 0.5, 0.4764], ["Si", 0.3333, 0.8333, 0.4764], ["Si", 0.1667, 1.0, 0.4764], ["Si", 0.3333, 0.3333, 0.4764], ["Si", 0.5, 0.6667, 0.4764], ["Si", 0.5, 0.1667, 0.4764], ["Si", 0.6667, 0.5, 0.4764], ["Si", 0.8333, 0.8333, 0.4764], ["Si", 0.6667, 1.0, 0.4764], ["Si", 0.8333, 0.3333, 0.4764], ["Si", 0.0, 0.6667, 0.4764], ["Si", 0.0, 0.1667, 0.4764], ["C", 0.1667, 0.6667, 0.463], ["C", 0.3333, 0.0, 0.463], ["C", 0.1667, 0.1667, 0.463], ["C", 0.3333, 0.5, 0.463], ["C", 0.5, 0.8333, 0.463], ["C", 0.5, 0.3333, 0.463], ["C", 0.6667, 0.6667, 0.463], ["C", 0.8333, 0.0, 0.463], ["C", 0.6667, 0.1667, 0.463], ["C", 0.8333, 0.5, 0.463], ["C", 0.0, 0.8333, 0.463], ["C", 0.0, 0.3333, 0.463], ["Si", 0.1667, 0.6667, 0.4228], ["Si", 0.3333, 0.0, 0.4228], ["Si", 0.1667, 0.1667, 0.4228], ["Si", 0.3333, 0.5, 0.4228], ["Si", 0.5, 0.8333, 0.4228], ["Si", 0.5, 0.3333, 0.4228], ["Si", 0.6667, 0.6667, 0.4228], ["Si", 0.8333, 0.0, 0.4228], ["Si", 0.6667, 0.1667, 0.4228], ["Si", 0.8333, 0.5, 0.4228], ["Si", 0.0, 0.8333, 0.4228], ["Si", 0.0, 0.3333, 0.4228], ["C", 1.0, 0.5, 0.4095], ["C", 0.1667, 0.8333, 0.4095], ["C", 0.0, 0.0, 0.4095], ["C", 0.1667, 0.3333, 0.4095], ["C", 0.3333, 0.6667, 0.4095], ["C", 0.3333, 0.1667, 0.4095], ["C", 0.5, 0.5, 0.4095], ["C", 0.6667, 0.8333, 0.4095], ["C", 0.5, 1.0, 0.4095], ["C", 0.6667, 0.3333, 0.4095], ["C", 0.8333, 0.6667, 0.4095], ["C", 0.8333, 0.1667, 0.4095], ["Si", 1.0, 0.5, 0.3692], ["Si", 0.1667, 0.8333, 0.3692], ["Si", 0.0, 0.0, 0.3692], ["Si", 0.1667, 0.3333, 0.3692], ["Si", 0.3333, 0.6667, 0.3692], ["Si", 0.3333, 0.1667, 0.3692], ["Si", 0.5, 0.5, 0.3692], ["Si", 0.6667, 0.8333, 0.3692], ["Si", 0.5, 1.0, 0.3692], ["Si", 0.6667, 0.3333, 0.3692], ["Si", 0.8333, 0.6667, 0.3692], ["Si", 0.8333, 0.1667, 0.3692], ["C", 0.1667, 0.6667, 0.3557], ["C", 0.3333, 0.0, 0.3557], ["C", 0.1667, 0.1667, 0.3557], ["C", 0.3333, 0.5, 0.3557], ["C", 0.5, 0.8333, 0.3557], ["C", 0.5, 0.3333, 0.3557], ["C", 0.6667, 0.6667, 0.3557], ["C", 0.8333, 0.0, 0.3557], ["C", 0.6667, 0.1667, 0.3557], ["C", 0.8333, 0.5, 0.3557], ["C", 0.0, 0.8333, 0.3557], ["C", 0.0, 0.3333, 0.3557], ["H", 0.1667, 0.6667, 0.3329], ["H", 0.3333, 0.0, 0.3329], ["H", 0.1667, 0.1667, 0.3329], ["H", 0.3333, 0.5, 0.3329], ["H", 0.5, 0.8333, 0.3329], ["H", 0.5, 0.3333, 0.3329], ["H", 0.6667, 0.6667, 0.3329], ["H", 0.8333, 0.0, 0.3329], ["H", 0.6667, 0.1667, 0.3329], ["H", 0.8333, 0.5, 0.3329], ["H", 0.0, 0.8333, 0.3329], ["H", 0.0, 0.3333, 0.3329], ["Si", 0.9975, 0.4998, 0.0003], ["Si", 0.165, 0.8328, 0.0005], ["Si", 0.0013, 0.9986, 0.001], ["Si", 0.1674, 0.3341, 0.0006], ["Si", 0.3294, 0.6668, 0.9983], ["Si", 0.3357, 0.1675, 0.9989], ["Si", 0.4995, 0.5001, 0.0001], ["Si", 0.6664, 0.831, 0.9995], ["Si", 0.5016, 0.9996, 0.999], ["Si", 0.6687, 0.3325, 0.0004], ["Si", 0.831, 0.6652, 0.9999], ["Si", 0.8347, 0.1669, 0.0016], ["C", 0.1657, 0.667, 0.0134], ["C", 0.3342, 0.9999, 0.0123], ["C", 0.1686, 0.1666, 0.0131], ["C", 0.3331, 0.502, 0.0126], ["C", 0.4988, 0.832, 0.0122], ["C", 0.5008, 0.333, 0.0133], ["C", 0.6656, 0.6656, 0.0135], ["C", 0.8341, 0.9994, 0.0134], ["C", 0.6675, 0.1654, 0.0133], ["C", 0.8319, 0.4995, 0.0136], ["C", 0.9991, 0.8324, 0.0136], ["C", 0.0002, 0.3336, 0.0137], ["Si", 0.1667, 0.6668, 0.0535], ["Si", 0.3336, 1.0, 0.0531], ["Si", 0.1674, 0.1666, 0.0535], ["Si", 0.3334, 0.5008, 0.0532], ["Si", 0.4992, 0.8326, 0.0529], ["Si", 0.5001, 0.3333, 0.0534], ["Si", 0.6663, 0.6662, 0.0535], ["Si", 0.8334, 0.9997, 0.0537], ["Si", 0.6667, 0.1663, 0.0537], ["Si", 0.8328, 0.4999, 0.0536], ["Si", 0.9997, 0.833, 0.0537], ["Si", 0.0, 0.3335, 0.0538], ["C", 0.1667, 0.5, 0.0669], ["C", 0.3333, 0.8333, 0.0669], ["C", 0.1667, 1.0, 0.0669], ["C", 0.3333, 0.3333, 0.0669], ["C", 0.5, 0.6667, 0.0669], ["C", 0.5, 0.1667, 0.0669], ["C", 0.6667, 0.5, 0.0669], ["C", 0.8333, 0.8333, 0.0669], ["C", 0.6667, 1.0, 0.0669], ["C", 0.8333, 0.3333, 0.0669], ["C", 0.0, 0.6667, 0.0669], ["C", 0.0, 0.1667, 0.0669], ["Si", 0.1667, 0.5, 0.1073], ["Si", 0.3333, 0.8333, 0.1073], ["Si", 0.1667, 1.0, 0.1073], ["Si", 0.3333, 0.3333, 0.1073], ["Si", 0.5, 0.6667, 0.1073], ["Si", 0.5, 0.1667, 0.1073], ["Si", 0.6667, 0.5, 0.1073], ["Si", 0.8333, 0.8333, 0.1073], ["Si", 0.6667, 1.0, 0.1073], ["Si", 0.8333, 0.3333, 0.1073], ["Si", 0.0, 0.6667, 0.1073], ["Si", 0.0, 0.1667, 0.1073], ["C", 0.1667, 0.6667, 0.1207], ["C", 0.3333, 0.0, 0.1207], ["C", 0.1667, 0.1667, 0.1207], ["C", 0.3333, 0.5, 0.1207], ["C", 0.5, 0.8333, 0.1207], ["C", 0.5, 0.3333, 0.1207], ["C", 0.6667, 0.6667, 0.1207], ["C", 0.8333, 0.0, 0.1207], ["C", 0.6667, 0.1667, 0.1207], ["C", 0.8333, 0.5, 0.1207], ["C", 0.0, 0.8333, 0.1207], ["C", 0.0, 0.3333, 0.1207], ["Si", 0.1667, 0.6667, 0.1609], ["Si", 0.3333, 0.0, 0.1609], ["Si", 0.1667, 0.1667, 0.1609], ["Si", 0.3333, 0.5, 0.1609], ["Si", 0.5, 0.8333, 0.1609], ["Si", 0.5, 0.3333, 0.1609], ["Si", 0.6667, 0.6667, 0.1609], ["Si", 0.8333, 0.0, 0.1609], ["Si", 0.6667, 0.1667, 0.1609], ["Si", 0.8333, 0.5, 0.1609], ["Si", 0.0, 0.8333, 0.1609], ["Si", 0.0, 0.3333, 0.1609], ["C", 1.0, 0.5, 0.1742], ["C", 0.1667, 0.8333, 0.1742], ["C", 0.0, 0.0, 0.1742], ["C", 0.1667, 0.3333, 0.1742], ["C", 0.3333, 0.6667, 0.1742], ["C", 0.3333, 0.1667, 0.1742], ["C", 0.5, 0.5, 0.1742], ["C", 0.6667, 0.8333, 0.1742], ["C", 0.5, 1.0, 0.1742], ["C", 0.6667, 0.3333, 0.1742], ["C", 0.8333, 0.6667, 0.1742], ["C", 0.8333, 0.1667, 0.1742], ["Si", 1.0, 0.5, 0.2145], ["Si", 0.1667, 0.8333, 0.2145], ["Si", 0.0, 0.0, 0.2145], ["Si", 0.1667, 0.3333, 0.2145], ["Si", 0.3333, 0.6667, 0.2145], ["Si", 0.3333, 0.1667, 0.2145], ["Si", 0.5, 0.5, 0.2145], ["Si", 0.6667, 0.8333, 0.2145], ["Si", 0.5, 1.0, 0.2145], ["Si", 0.6667, 0.3333, 0.2145], ["Si", 0.8333, 0.6667, 0.2145], ["Si", 0.8333, 0.1667, 0.2145], ["C", 0.1667, 0.6667, 0.2279], ["C", 0.3333, 0.0, 0.2279], ["C", 0.1667, 0.1667, 0.2279], ["C", 0.3333, 0.5, 0.2279], ["C", 0.5, 0.8333, 0.2279], ["C", 0.5, 0.3333, 0.2279], ["C", 0.6667, 0.6667, 0.2279], ["C", 0.8333, 0.0, 0.2279], ["C", 0.6667, 0.1667, 0.2279], ["C", 0.8333, 0.5, 0.2279], ["C", 0.0, 0.8333, 0.2279], ["C", 0.0, 0.3333, 0.2279], ["H", 0.1667, 0.6667, 0.2507], ["H", 0.3333, 0.0, 0.2507], ["H", 0.1667, 0.1667, 0.2507], ["H", 0.3333, 0.5, 0.2507], ["H", 0.5, 0.8333, 0.2507], ["H", 0.5, 0.3333, 0.2507], ["H", 0.6667, 0.6667, 0.2507], ["H", 0.8333, 0.0, 0.2507], ["H", 0.6667, 0.1667, 0.2507], ["H", 0.8333, 0.5, 0.2507], ["H", 0.0, 0.8333, 0.2507], ["H", 0.0, 0.3333, 0.2507], ["Ga", 0.0101, 0.0255, 0.8965], ["O", 0.1434, 0.9838, 0.6702], ["O", 0.9709, 0.1586, 0.6695], ["O", 0.4813, 0.9519, 0.7455], ["O", 0.3098, 0.6625, 0.9632], ["O", 0.2404, 0.674, 0.7654], ["Ga", 0.3212, 0.3304, 0.6352], ["Ga", 0.6477, 0.661, 0.6401], ["O", 0.6961, 0.9867, 0.9174], ["Ga", 0.1841, 0.301, 0.7556], ["Ga", 0.0216, 0.8562, 0.6404], ["O", 0.2738, 0.5081, 0.8158], ["Sr", 0.3384, 0.9971, 0.9245], ["Ga", 0.6779, 0.3504, 0.7803], ["O", 0.8843, 0.8602, 0.9161], ["O", 0.5225, 0.7017, 0.7745], ["O", 0.8437, 0.376, 0.6676], ["Ga", 0.1898, 0.5235, 0.8503], ["Ga", 0.1997, 0.088, 0.8538], ["O", 0.841, 0.1669, 0.9652], ["Ga", 0.6965, 0.8197, 0.9285], ["O", 0.0139, 0.6932, 0.6629], ["Ga", 0.9781, 0.8056, 0.9442], ["Ga", 0.9319, 0.1675, 0.8432], ["Ga", 0.3589, 0.6707, 0.7927], ["Sr", 0.3203, 0.4726, 0.9244], ["O", 0.1881, 0.0363, 0.8908], ["Ga", 0.9661, 0.3088, 0.6481], ["O", 0.8302, 0.5708, 0.7191], ["O", 0.1415, 0.5441, 0.9112], ["O", 0.3097, 0.805, 0.6649], ["Ga", 0.3274, 0.7859, 0.7338], ["O", 0.6724, 0.5166, 0.7714], ["O", 0.3505, 0.1769, 0.9636], ["O", 0.0399, 0.191, 0.9126], ["Ga", 0.8406, 0.9757, 0.6834], ["O", 0.3154, 0.67, 0.6173], ["Ga", 0.0433, 0.5268, 0.7589], ["O", 0.5055, 0.9872, 0.6209], ["O", 0.1535, 0.6749, 0.857], ["O", 0.6426, 0.8127, 0.6183], ["O", 0.4123, 0.8231, 0.8174], ["O", 0.8054, 0.7968, 0.6692], ["O", 0.5114, 0.0094, 0.9639], ["O", 0.6775, 0.3512, 0.6187], ["O", 0.8098, 0.3466, 0.7546], ["O", 0.3422, 0.5204, 0.8693], ["Ga", 0.6264, 0.0045, 0.8818], ["Ga", 0.6404, 0.3359, 0.8922], ["Ga", 0.5541, 0.6767, 0.8712], ["O", 0.0106, 0.366, 0.8487], ["Sr", 0.6888, 0.8599, 0.8096], ["O", 0.832, 0.6715, 0.9653], ["Ga", 0.5309, 0.5549, 0.7566], ["O", 0.9775, 0.0054, 0.711], ["Ga", 0.4612, 0.1934, 0.8269], ["O", 0.6728, 0.5167, 0.6628], ["O", 0.6227, 0.1753, 0.9105], ["O", 0.7668, 0.1523, 0.8598], ["O", 0.4989, 0.1973, 0.7897], ["O", 0.8386, 0.4634, 0.879], ["O", 0.9976, 0.6574, 0.7738], ["O", 0.3697, 0.3925, 0.7656], ["O", 0.6477, 0.8654, 0.8612], ["Ga", 0.1396, 0.6366, 0.9451], ["O", 0.8401, 0.8208, 0.7638], ["O", 0.6029, 0.6296, 0.7186], ["Ga", 0.1745, 0.8413, 0.6852], ["O", 0.3321, 0.2624, 0.8364], ["O", 0.9934, 0.5101, 0.6187], ["O", 0.3421, 0.6471, 0.7127], ["O", 0.062, 0.7336, 0.9179], ["Ga", 0.8502, 0.659, 0.7564], ["O", 0.6609, 0.9287, 0.6996], ["Ga", 0.3967, 0.4569, 0.8346], ["O", 0.1354, 0.479, 0.6624], ["Ga", 0.654, 0.0588, 0.7278], ["O", 0.508, 0.3599, 0.9116], ["O", 0.5651, 0.6627, 0.9093], ["O", 0.1656, 0.3317, 0.6184], ["Ga", 0.8077, 0.3368, 0.8471], ["O", 0.4283, 0.9357, 0.8796], ["O", 0.0102, 0.0581, 0.8561], ["Ga", 0.8239, 0.5009, 0.6416], ["O", 0.1681, 0.3119, 0.7155], ["O", 0.6702, 0.8332, 0.9655], ["O", 0.4944, 0.4894, 0.9652], ["O", 0.5836, 0.5962, 0.8383], ["O", 0.8071, 0.0847, 0.7517], ["O", 0.2877, 0.0023, 0.8324], ["Ga", 0.1366, 0.1591, 0.6877], ["O", 0.1117, 0.1083, 0.7644], ["Ga", 0.9294, 0.0021, 0.749], ["Ga", 0.4673, 0.8139, 0.639], ["Sr", 0.527, 0.1928, 0.6574], ["O", 0.9919, 0.9804, 0.6189], ["O", 0.3467, 0.1847, 0.6185], ["O", 0.9926, 0.5009, 0.966], ["Sr", 0.2387, 0.9659, 0.7722], ["O", 0.065, 0.3695, 0.7712], ["O", 0.4908, 0.4984, 0.6186], ["O", 0.3171, 0.2844, 0.6719], ["Ga", 0.3253, 0.8542, 0.8477], ["O", 0.1591, 0.3256, 0.9658], ["O", 0.0055, 0.9995, 0.9651], ["O", 0.664, 0.3209, 0.9652], ["O", 0.1544, 0.8288, 0.9649], ["O", 0.8003, 0.3358, 0.8077], ["O", 0.5074, 0.6906, 0.6617], ["Ga", 0.175, 0.4746, 0.7002], ["O", 0.8453, 0.1906, 0.62], ["O", 0.6653, 0.207, 0.7066], ["O", 0.6025, 0.2827, 0.8535], ["O", 0.8804, 0.1115, 0.8067], ["O", 0.8263, 0.6667, 0.6188], ["O", 0.0312, 0.4892, 0.7193], ["Ga", 0.8731, 0.2371, 0.7806], ["Ga", 0.0067, 0.1662, 0.9498], ["Ga", 0.5184, 0.3445, 0.9499], ["O", 0.2019, 0.8479, 0.7228], ["Ga", 0.677, 0.1157, 0.9425], ["O", 0.1498, 0.8164, 0.6178], ["Ga", 0.1562, 0.6512, 0.6419], ["Ga", 0.5277, 0.7278, 0.6994], ["Ga", 0.8307, 0.3894, 0.7099], ["Ga", 0.7459, 0.6332, 0.6942], ["Ga", 0.0288, 0.5957, 0.8904]]}, "definitions": "The barrier for holes is the channel's valence edge less the insulator's, and that for electrons is the insulator's conduction edge less the channel's. By our own rule, the glass's valence edge passes over one filled level for every 20 anions, which in oxides usually puts it 0.2 to 0.7 eV under the highest, and with nitrogen can put it further. Its conduction edge passes over up to as many empty levels that are spread over fewer than ten atoms.", "run_times": ["r²SCAN and HSE06 on the channel's crystal (8 atoms): 8 s on 16 vCPUs (Intel Xeon).", "melt, quench and vibrations of the glass with PET-MAD, 6 runs (120 atoms): 3,302 to 3,759 s each on 4 vCPUs (AMD EPYC).", "r²SCAN relaxation of the glass in the DFT code, 6 runs (120 atoms): 122 to 417 s each on 16 vCPUs (AMD EPYC, Intel Xeon).", "levels of the glass in the DFT code, once with HSE06 and twice with dielectric-dependent PBE0, 6 runs (120 atoms): 398 to 7,417 s each on 16 vCPUs (AMD EPYC, Intel Xeon).", "melt and quench of the insulator on the channel with PET-MAD, 10 runs (295 atoms): 1,034 to 2,156 s each on 16 vCPUs (AMD EPYC, Intel Xeon).", "r²SCAN relaxation of the stack in the DFT code, 10 runs (391 atoms): 227 to 566 s each on 16 vCPUs (AMD EPYC, Intel Xeon)."]}